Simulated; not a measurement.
{"formula": "HfVSn", "space_group": "P4/nmm", "property": "Bader charges", "method": {"name": "r²SCAN, with Bader's analysis of the density", "program": "our DFT code", "known_error": "In our tests on over 100 crystals, our DFT code's and VASP's mean charges of an element differed by 0.01 e in the median, and by about 0.3 e at most, in perchlorates, where our DFT code's match a calculation with all the electrons."}, "notes": ["A Bader charge is not an oxidation state: in a salt it's usually smaller, and in an alloy it also counts how the atoms share the space.", "Our own script averages the atoms' charges, and gives any maximum of the density on a bond between two like atoms of a non-metal or metalloid to those atoms.", "Electrons between the atoms, as in an electride, count as an atom's unless the density has a maximum there.", "The values leave out spin–orbit coupling.", "The remaining notes are on the crystal's structure and ground state.", "r²SCAN's large moments on V made several metals' volumes over 5% too large in our tests."], "caution": "The crystal's structure or ground state is in some doubt; see the notes after the results.", "values": {"mean_charges_e": {"Hf": 1.22, "V": 0.5, "Sn": -1.72}, "mean_basin_volumes_Å3": {"Hf": 17.1, "V": 14.1, "Sn": 27.3}}, "structure": {"origin_choice": 2, "cell": {"a": 3.899, "c": 7.695}, "sites": [["Hf", "2c", 0.25, 0.25, 0.3677], ["V", "2a", 0.75, 0.25, 0], ["Sn", "2c", 0.25, 0.25, 0.7464]], "relaxed_in": "r²SCAN", "starting_structure": "a calculated one from the Alexandria database"}, "ground_state": {"method": "r²SCAN", "program": "our DFT code", "energy_above_hull_meV_per_atom": 78, "magnetic_order": "antiferromagnetic"}, "notes_on_the_results": {"notes": ["The remaining notes are on the crystal's structure and ground state.", "Only some starts reach its moments, and DFT often gives such a metal moments that the real one lacks, so this one's may not be real."]}, "run_times": {"this_property": ["Our DFT code, r²SCAN single point with Bader charges (12 atoms, 392 k-points, spin-polarised): 55 s on 16 vCPUs (Intel Xeon)."]}}